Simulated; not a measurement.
{"formula": "ZnGa5Al4", "space_group": "I4", "property": "relaxed structure and formation energy", "method": {"name": "r²SCAN", "program": "dft", "known_error": "On alloys and other crystals with few anions or none in our tests, it missed measured formation enthalpies by 0.05 eV per atom and volumes by 1.5% on average. Its competing phases and elements may have used any of our builds. Put on one zero, their energies agreed within 0.13 meV per atom in nine of ten, but about one magnetic run in fifty ended in another state."}, "notes": ["A learned potential took the relaxation's first steps, and DFT finished it. No distortion of lower symmetry was looked for, except any that an order of spins or orbitals brings, so the crystal may be unstable against one.", "The hull is built from a list of measured and predicted phases of these elements, in the same method. Most of those were relaxed by a learned potential and then loosely by DFT, which in a few left the potential's cell as it was.", "The states at the Fermi level are averaged over about 0.1 eV.", "A label such as Ga1 counts that element's sites, in the structure's order.", "The formation energy is relative to hcp Zn, α-Ga and fcc Al.", "Our list of phases has no other structure of this formula, so none was compared."], "structure": {"cell": {"a": 7.986, "c": 5.627}, "sites": [["Zn", "2a", 0, 0, 0], ["Ga", "2a", 0, 0, 0.4493], ["Ga", "8c", 0.0641, 0.2982, 0.2205], ["Al", "8c", 0.0899, 0.2523, 0.7272]], "relaxed_in": "r²SCAN", "before_relaxation": {"source": "a calculated one from the Alexandria database", "space_group": "I4", "cell": {"a": 8.361, "c": 5.25}, "sites": [["Zn", "2a", 0, 0, 0], ["Ga", "2a", 0, 0, 0.474], ["Ga", "8c", 0.0557, 0.3255, 0.24], ["Al", "8c", 0.1335, 0.2442, 0.7425]]}}, "values": {"formation_energy_eV_per_atom": 0.141, "energy_above_hull_meV_per_atom": 141, "cohesive_energy_eV_per_atom": 2.86, "band_gap_eV": 0.0, "states_at_fermi_level_per_eV_per_atom": 0.37, "unenhanced_sommerfeld_coefficient_mJ_per_K2_per_mol_of_atoms": 0.86, "density_g_per_cm3": 4.83, "volume_Å3_per_atom": 17.94, "magnetic_order": "none", "dimensions_of_bonding": 3, "is_polar": true, "nearest_neighbours_Å": {"Zn–Ga": 2.53, "Zn–Al": 2.63, "Ga–Al": 2.65}, "neighbours": {"Zn": "5 Ga (1 at 2.53 and 4 at 2.73 Å) and 4 Al at 2.63 Å", "Ga1": "1 Zn at 2.53 Å, 4 Al at 2.65 Å and 4 Ga at 2.76 Å", "Ga2": "5 Al at 2.65 to 2.88 Å, 1 Zn at 2.73 Å and 1 Ga at 2.76 Å", "Al": "1 Zn at 2.63 Å, 6 Ga at 2.65 to 2.88 Å and 2 Al at 3.02 Å"}, "lowest_mixture_of_other_formulas": [{"formula": "Ga", "share_of_atoms": 0.5}, {"formula": "Al", "share_of_atoms": 0.4}, {"formula": "Zn", "share_of_atoms": 0.1}], "energy_above_that_mixture_meV_per_atom": 141}, "notes_on_the_results": {"notes": ["No moments survive from a start with parallel spins."]}, "run_times": {"relaxation_and_ground_state": ["The learned potential PET-MAD, first guess at the structure, which DFT may not use (10 atoms): 8 s on 4 vCPUs (AMD EPYC).", "r²SCAN single point, 4 runs (10 atoms): from 11 s (180 k-points, light settings) to 25 s (500 k-points) on 4 vCPUs (Intel Xeon), summing to 76 s.", "r²SCAN relaxation, 2 runs (10 atoms): 22 s (256 k-points, 7 steps) and 43 s (500 k-points, 14 steps) on 16 vCPUs (Intel Xeon).", "r²SCAN single point with band energies (10 atoms, 256 k-points, bands at 191 k-points): 28 s on 16 vCPUs (Intel Xeon).", "Together these used 30 vCPU-minutes."]}}